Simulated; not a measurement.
{"formula": "Rb4KTl3Br8", "space_group": "R-3m", "property": "orbital make-up of the electronic states", "method": {"name": "r²SCAN+rVV10, with Löwdin's projections of the states", "program": "our DFT code", "known_error": "In our tests on 61 crystals, our DFT code and VASP agreed within 0.05 eV on a centre and 1 point on a share nine times in ten, but another choice of orbitals often changes a share by 10 to 60% of itself, and typically moves a centre by 0.1 eV, or by 0.3 for an early metal's d and 0.7 for a metal's p."}, "notes": ["Our DFT code projects the states on free atoms' orbitals, made orthogonal by Löwdin's method, and our own script averages over energy, so counts and shares are approximate.", "A shell's centre is the mean energy of the middle 80% of its filled states, over all its element's atoms, and its marks are the means around their 10% and 90% points. Its count includes its share of the bonds, so a formally empty shell has one too.", "Energies are from the valence-band top, and states are counted down to −17 eV. A shell may have gaps between its marks, so its centre is a mean and needn't be a level. Weight in a distant band can pull a mark far out, and the centre too.", "The shares of the highest filled and the lowest empty state are means over any states that are degenerate with them. Those within 0.3 eV can differ, since a flatter band nearby can outweigh that state.", "The rest of the states lies in shells that aren't named, such as most elements' outer s, or in no orbital, as between the atoms. Most metals' empty p shells aren't projected on, so their neighbours' counts and shares take in part of that weight.", "These states are calculated without spin–orbit coupling, which would split Br 4p, Rb 4p and Tl 6p.", "The remaining notes are on the crystal's structure and ground state.", "Without spin–orbit coupling, the gap in r²SCAN+rVV10 of a halide of Tl or Pb is typically about 10% too narrow.", "With spin–orbit coupling a gap in r²SCAN+rVV10 is usually too narrow, so it needn't be nearer the real one than the gap without."], "structure": {"cell": {"a": 9.511, "c": 23.224}, "sites": [["Rb", "3a", 0, 0, 0], ["Rb", "9e", 0.5, 0, 0], ["K", "3b", 0, 0, 0.5], ["Tl", "9d", 0.5, 0, 0.5], ["Br", "6c", 0, 0, 0.2478], ["Br", "18h", 0.1653, 0.8347, 0.5802]], "relaxed_in": "r²SCAN+rVV10", "starting_structure": "a calculated one from the Alexandria database"}, "values": {"filled_shells": {"Rb 4p": {"electrons_per_atom": 6.0, "centre_eV": -9.42, "lower_mark_eV": -9.5, "upper_mark_eV": -9.4}, "K 3p": {"electrons_per_atom": 6.0, "centre_eV": -12.13, "lower_mark_eV": -12.2, "upper_mark_eV": -12.1}, "Tl 6s": {"electrons_per_atom": 2.0, "centre_eV": -3.19, "lower_mark_eV": -4.0, "upper_mark_eV": -0.1}, "Tl 6p": {"electrons_per_atom": 0.8, "centre_eV": null, "lower_mark_eV": null, "upper_mark_eV": -1.3}, "Br 4p": {"electrons_per_atom": 5.6, "centre_eV": -1.19, "lower_mark_eV": -2.0, "upper_mark_eV": -0.5}}, "shares_within_0.3_eV_of_the_valence_band_top_percent": {"Br 4p": 71, "Tl 6s": 26, "the rest": 3}, "shares_within_0.3_eV_of_the_conduction_band_bottom_percent": {"Tl 6p": 64, "Br 4p": 4, "the rest": 32}, "shares_of_the_highest_filled_state_percent": {"Br 4p": 73, "Tl 6s": 25, "the rest": 2}, "shares_of_the_lowest_empty_state_percent": {"Tl 6p": 60, "Br 4p": 2, "the rest": 37}}, "ground_state": {"method": "r²SCAN+rVV10", "program": "our DFT code", "energy_above_hull_meV_per_atom": 18, "magnetic_order": "none"}, "notes_on_the_results": {"notes": ["Part of Tl 6p lies far down, among the s bands, which pull its lower mark down to −13.4 eV, and can pull its centre too, which comes out at −3.29 eV, so neither is given as a value.", "The highest energy at which Rb 4p holds most of the states is −9.30 eV, and the next band begins 5.20 eV above that. The highest energy at which K 3p holds most of the states is −12.10 eV, and the next band begins 2.45 eV above that."]}, "run_times": {"this_property": ["Our DFT code, r²SCAN+rVV10 single point with density of states (16 atoms, 4×4×4 k-mesh, 7×7×7 k-mesh for the density of states): 25 s on 16 vCPUs (Intel Xeon)."]}}